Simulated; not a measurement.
{"material": "In₀.₃₁₂₅Ga₀.₆₈₇₅As₀.₅Sb₀.₅/MgS₀.₄₃₇₅Se₀.₁₈₇₅Te₀.₃₇₅ on InP(110)", "family": "junctions between semiconductors of different families", "design": {"substrate": "InP", "face": "110", "first": "In0.3125Ga0.6875As0.5Sb0.5", "second": "MgS0.4375Se0.1875Te0.375"}, "junction": "In₀.₃₁₂₅Ga₀.₆₈₇₅As₀.₅Sb₀.₅/MgS₀.₄₃₇₅Se₀.₁₈₇₅Te₀.₃₇₅ on InP(110)", "substrate": "InP", "face": "110", "method": "VASP. Each layer is strained to the substrate's lattice and relaxed in r²SCAN+rVV10. Its band edges are HSE06's, plus the shift that spin–orbit coupling gives the valence edge in r²SCAN. A superlattice of the two, relaxed in r²SCAN, lines them up. An alloy's conduction edge is the centre of its lowest unfolded valley. Its valence edge comes from the centre of its cell's three top levels, split again by the standard three-band formula, with its parents' calculated splitting under this strain and the cell's own strength of spin–orbit coupling.", "check_against_measurements": {"summary": "Against 14 measured junctions between families, the barrier for holes missed by 0.38 eV on average and by up to 0.75. Ten have germanium or its tin alloy as one side, six of them from one laboratory, and all ten steps came out too large in size. Only two join a III–V to a II–VI, and both came out about 0.2 eV too small. The other two, with silicon and copper chloride, came out 0.6 eV too small, and silicon-rich layers were left out of these rules after that was seen. Ten were measured on (001), where the offset depends on the interface's make-up, and all were calculated on (110). Barriers for electrons missed by 0.34 on average, their changes were no better than predicting none, and the gaps weren't scored.", "properties": {"barrier for holes": {"bar": "missed, with values 0.38 eV off on average against a bar of 0.34, though its error in a change is 0.17 where predicting no change has 0.49", "least_change_taken_as_resolved": "0.65 eV"}}, "failed": {"barrier for electrons": "an error in a change of 0.34 eV, against a bar of 0.17 and 0.33 for predicting no change"}}, "limits": "The atoms are at rest and the interfaces abrupt. Each layer is taken as coherent and uniform, whether or not it could be grown so. This method's gaps are mostly too small, by up to about 0.3 eV in cubic III–V compounds, 0.5 in cubic II–VI ones and 0.9 in ZnO, so it can close a narrow gap that is really open. Real interfaces between families mix and dope each other, which is left out. Against the centre of the top levels in cells of 256 atoms, in r²SCAN without spin–orbit coupling, an alloy's valence edge was mostly within 0.04 eV, but up to 0.12 too low in alloys of very unlike anions, whose highest, partly localised level lay up to 0.18 above it. The small cell also mixes the valleys, so the conduction edge can lie 0.3 eV above the cell's lowest level, and is then uncertain by about 0.1.", "definition": "A barrier is the step in energy that a carrier meets in passing from the first layer into the second, as the mean of the superlattice's two interfaces. For electrons it is the second layer's conduction edge less the first's, and for holes the first layer's valence edge less the second's.", "barriers_eV": {"HSE06": {"electrons": 0.731, "holes": 1.599}, "HSE06 with spin–orbit coupling": {"electrons": 0.731, "holes": 1.611}}, "alignment_as_calculated": "of type I, with both carriers in the first layer", "first_layer": {"material": "In0.3125Ga0.6875As0.5Sb0.5", "cell": "one special quasirandom structure of 32 atoms", "unstrained_a_by_Vegards_law_A": 6.013, "mean_strain_in_plane_percent": -2.13, "strain_along_growth_axis_percent": 1.54, "mean_tensile_stress_in_plane_GPa": -2.7, "mean_bond_lengths_A": {"Ga–As": 2.463, "Ga–Sb": 2.623, "In–As": 2.61, "In–Sb": 2.743}, "band_gap_eV": {"HSE06": 0.659, "HSE06 with spin–orbit coupling": 0.533}, "HSE06_valleys_above_conduction_edge_eV": {"Γ": [0.0], "L": [0.6, 0.64, 0.32, 0.3], "Δ": [0.95, 0.96, 0.58], "X": [1.03, 1.03, 0.59]}, "splitting_of_top_two_valence_bands_from_its_parents_under_this_strain_eV": 0.143, "small_cells_own_highest_level_above_the_valence_edge_eV": 0.056, "structure_before_relaxing": {"cell_A": [[8.323, 0.0, 0.0], [0.0, 11.77, 0.0], [0.0, 0.0, 8.614]], "symbols": ["In", "Sb", "In", "As", "Ga", "Sb", "In", "As", "Ga", "Sb", "Ga", "Sb", "Ga", "As", "Ga", "As", "Ga", "Sb", "Ga", "Sb", "Ga", "As", "In", "As", "In", "As", "Ga", "Sb", "Ga", "As", "Ga", "Sb"], "positions_A": [[0.0, 0.0, 1.077], [0.0, 1.471, 3.23], [2.081, 2.942, 3.23], [2.081, 4.414, 1.077], [0.0, 0.0, 5.384], [0.0, 1.471, 7.537], [2.081, 2.942, 7.537], [2.081, 4.414, 5.384], [0.0, 5.885, 1.077], [0.0, 7.356, 3.23], [2.081, 8.828, 3.23], [2.081, 10.299, 1.077], [0.0, 5.885, 5.384], [0.0, 7.356, 7.537], [2.081, 8.828, 7.537], [2.081, 10.299, 5.384], [4.161, 0.0, 1.077], [4.161, 1.471, 3.23], [6.242, 2.942, 3.23], [6.242, 4.414, 1.077], [4.161, 0.0, 5.384], [4.161, 1.471, 7.537], [6.242, 2.942, 7.537], [6.242, 4.414, 5.384], [4.161, 5.885, 1.077], [4.161, 7.356, 3.23], [6.242, 8.828, 3.23], [6.242, 10.299, 1.077], [4.161, 5.885, 5.384], [4.161, 7.356, 7.537], [6.242, 8.828, 7.537], [6.242, 10.299, 5.384]]}, "structure_after_relaxing": {"cell_A": [[8.323, 0.0, 0.0], [0.0, 11.77, 0.0], [0.0, 0.0, 8.634]], "symbols": ["In", "Sb", "In", "As", "Ga", "Sb", "In", "As", "Ga", "Sb", "Ga", "Sb", "Ga", "As", "Ga", "As", "Ga", "Sb", "Ga", "Sb", "Ga", "As", "In", "As", "In", "As", "Ga", "Sb", "Ga", "As", "Ga", "Sb"], "positions_A": [[-0.017, -0.028, 1.129], [-0.034, 1.497, 3.409], [2.099, 3.202, 3.259], [2.026, 4.551, 1.029], [0.124, -0.177, 5.388], [0.033, 1.392, 7.428], [2.18, 3.074, 7.515], [2.119, 4.648, 5.43], [0.069, 5.967, 0.967], [0.022, 7.339, 3.248], [2.184, 8.83, 3.382], [2.181, 10.119, 1.071], [-0.016, 5.892, 5.47], [0.013, 7.309, 7.509], [2.087, 8.727, 7.429], [2.122, 10.206, 5.423], [4.161, 0.025, 0.971], [4.196, 1.416, 3.255], [6.223, 3.054, 3.409], [6.302, 4.413, 1.148], [4.07, -0.057, 5.482], [4.108, 1.328, 7.518], [6.121, 2.955, 7.414], [6.194, 4.563, 5.349], [4.105, 6.081, 1.086], [4.13, 7.377, 3.379], [6.129, 8.744, 3.274], [6.128, 10.104, 1.045], [4.17, 5.982, 5.395], [4.158, 7.369, 7.419], [6.251, 8.654, 7.504], [6.235, 10.222, 5.417]]}}, "second_layer": {"material": "MgS0.4375Se0.1875Te0.375", "cell": "one special quasirandom structure of 32 atoms", "unstrained_a_by_Vegards_law_A": 6.003, "mean_strain_in_plane_percent": -1.97, "strain_along_growth_axis_percent": 1.65, "mean_tensile_stress_in_plane_GPa": -1.3, "mean_bond_lengths_A": {"Mg–S": 2.464, "Mg–Se": 2.575, "Mg–Te": 2.739}, "band_gap_eV": {"HSE06": 2.989, "HSE06 with spin–orbit coupling": 2.874}, "HSE06_valleys_above_conduction_edge_eV": {"Γ": [0.0], "X": [0.38, 0.38, 0.28], "Δ": [0.55, 0.55, 0.48], "L": [1.43, 1.43, 1.24, 1.25]}, "splitting_of_top_two_valence_bands_from_its_parents_under_this_strain_eV": 0.132, "small_cells_own_highest_level_above_the_valence_edge_eV": 0.103, "structure_before_relaxing": {"cell_A": [[8.323, 0.0, 0.0], [0.0, 11.77, 0.0], [0.0, 0.0, 8.591]], "symbols": ["Mg", "S", "Mg", "S", "Mg", "Se", "Mg", "Te", "Mg", "S", "Mg", "Te", "Mg", "Se", "Mg", "Te", "Mg", "Te", "Mg", "S", "Mg", "Te", "Mg", "S", "Mg", "S", "Mg", "S", "Mg", "Se", "Mg", "Te"], "positions_A": [[0.0, 0.0, 1.074], [0.0, 1.471, 3.222], [2.081, 2.942, 3.222], [2.081, 4.414, 1.074], [0.0, 0.0, 5.37], [0.0, 1.471, 7.517], [2.081, 2.942, 7.517], [2.081, 4.414, 5.37], [0.0, 5.885, 1.074], [0.0, 7.356, 3.222], [2.081, 8.828, 3.222], [2.081, 10.299, 1.074], [0.0, 5.885, 5.37], [0.0, 7.356, 7.517], [2.081, 8.828, 7.517], [2.081, 10.299, 5.37], [4.161, 0.0, 1.074], [4.161, 1.471, 3.222], [6.242, 2.942, 3.222], [6.242, 4.414, 1.074], [4.161, 0.0, 5.37], [4.161, 1.471, 7.517], [6.242, 2.942, 7.517], [6.242, 4.414, 5.37], [4.161, 5.885, 1.074], [4.161, 7.356, 3.222], [6.242, 8.828, 3.222], [6.242, 10.299, 1.074], [4.161, 5.885, 5.37], [4.161, 7.356, 7.517], [6.242, 8.828, 7.517], [6.242, 10.299, 5.37]]}, "structure_after_relaxing": {"cell_A": [[8.323, 0.0, 0.0], [0.0, 11.77, 0.0], [0.0, 0.0, 8.629]], "symbols": ["Mg", "S", "Mg", "S", "Mg", "Se", "Mg", "Te", "Mg", "S", "Mg", "Te", "Mg", "Se", "Mg", "Te", "Mg", "Te", "Mg", "S", "Mg", "Te", "Mg", "S", "Mg", "S", "Mg", "S", "Mg", "Se", "Mg", "Te"], "positions_A": [[-0.18, 0.099, 1.149], [-0.069, 1.571, 3.165], [1.907, 2.996, 3.047], [2.031, 4.511, 1.132], [-0.004, 0.312, 5.309], [-0.063, 1.559, 7.607], [1.957, 3.103, 7.764], [2.039, 4.484, 5.366], [-0.017, 5.854, 1.148], [-0.07, 7.246, 3.159], [2.084, 8.441, 3.217], [2.012, 10.188, 1.108], [-0.18, 6.071, 5.305], [-0.075, 7.203, 7.609], [2.078, 8.554, 7.551], [2.001, 10.171, 5.35], [4.34, -0.18, 1.103], [4.226, 1.578, 3.184], [6.416, 3.214, 3.224], [6.291, 4.477, 1.105], [4.162, 0.027, 5.409], [4.219, 1.586, 7.637], [6.362, 3.29, 7.538], [6.29, 4.498, 5.348], [4.174, 5.755, 1.157], [4.233, 7.213, 3.162], [6.242, 8.664, 3.045], [6.316, 10.194, 1.121], [4.342, 5.975, 5.309], [4.236, 7.183, 7.616], [6.249, 8.779, 7.755], [6.321, 10.166, 5.369]]}}, "superlattice_before_relaxing": {"cell_A": [[8.323, 0.0, 0.0], [0.0, 11.77, 0.0], [0.0, 0.0, 34.527]], "symbols": ["In", "Sb", "In", "As", "Ga", "Sb", "In", "As", "Ga", "Sb", "Ga", "Sb", "Ga", "As", "Ga", "As", "Ga", "Sb", "Ga", "Sb", "Ga", "As", "In", "As", "In", "As", "Ga", "Sb", "Ga", "As", "Ga", "Sb", "In", "Sb", "In", "As", "Ga", "Sb", "In", "As", "Ga", "Sb", "Ga", "Sb", "Ga", "As", "Ga", "As", "Ga", "Sb", "Ga", "Sb", "Ga", "As", "In", "As", "In", "As", "Ga", "Sb", "Ga", "As", "Ga", "Sb", "Mg", "S", "Mg", "S", "Mg", "Se", "Mg", "Te", "Mg", "S", "Mg", "Te", "Mg", "Se", "Mg", "Te", "Mg", "Te", "Mg", "S", "Mg", "Te", "Mg", "S", "Mg", "S", "Mg", "S", "Mg", "Se", "Mg", "Te", "Mg", "S", "Mg", "S", "Mg", "Se", "Mg", "Te", "Mg", "S", "Mg", "Te", "Mg", "Se", "Mg", "Te", "Mg", "Te", "Mg", "S", "Mg", "Te", "Mg", "S", "Mg", "S", "Mg", "S", "Mg", "Se", "Mg", "Te"], "positions_A": [[8.305, 11.742, 1.129], [8.288, 1.497, 3.409], [2.099, 3.202, 3.259], [2.026, 4.551, 1.029], [0.124, 11.593, 5.388], [0.033, 1.392, 7.428], [2.18, 3.074, 7.515], [2.119, 4.648, 5.43], [0.069, 5.967, 0.967], [0.022, 7.339, 3.248], [2.184, 8.83, 3.382], [2.181, 10.119, 1.071], [8.307, 5.892, 5.47], [0.013, 7.309, 7.509], [2.087, 8.727, 7.429], [2.122, 10.206, 5.423], [4.161, 0.025, 0.971], [4.196, 1.416, 3.255], [6.223, 3.054, 3.409], [6.302, 4.413, 1.148], [4.07, 11.713, 5.482], [4.108, 1.328, 7.518], [6.121, 2.955, 7.414], [6.194, 4.563, 5.349], [4.105, 6.081, 1.086], [4.13, 7.377, 3.379], [6.129, 8.744, 3.274], [6.128, 10.104, 1.045], [4.17, 5.982, 5.395], [4.158, 7.369, 7.419], [6.251, 8.654, 7.504], [6.235, 10.222, 5.417], [8.305, 11.742, 9.764], [8.288, 1.497, 12.043], [2.099, 3.202, 11.893], [2.026, 4.551, 9.663], [0.124, 11.593, 14.023], [0.033, 1.392, 16.062], [2.18, 3.074, 16.149], [2.119, 4.648, 14.064], [0.069, 5.967, 9.601], [0.022, 7.339, 11.883], [2.184, 8.83, 12.017], [2.181, 10.119, 9.705], [8.307, 5.892, 14.104], [0.013, 7.309, 16.144], [2.087, 8.727, 16.063], [2.122, 10.206, 14.058], [4.161, 0.025, 9.605], [4.196, 1.416, 11.889], [6.223, 3.054, 12.044], [6.302, 4.413, 9.782], [4.07, 11.713, 14.116], [4.108, 1.328, 16.153], [6.121, 2.955, 16.048], [6.194, 4.563, 13.984], [4.105, 6.081, 9.721], [4.13, 7.377, 12.013], [6.129, 8.744, 11.909], [6.128, 10.104, 9.679], [4.17, 5.982, 14.029], [4.158, 7.369, 16.053], [6.251, 8.654, 16.138], [6.235, 10.222, 14.052], [8.143, 0.099, 18.418], [8.253, 1.571, 20.434], [1.907, 2.996, 20.316], [2.031, 4.511, 18.401], [8.318, 0.312, 22.578], [8.259, 1.559, 24.876], [1.957, 3.103, 25.033], [2.039, 4.484, 22.634], [8.305, 5.854, 18.417], [8.253, 7.246, 20.428], [2.084, 8.441, 20.486], [2.012, 10.188, 18.377], [8.143, 6.071, 22.574], [8.248, 7.203, 24.878], [2.078, 8.554, 24.82], [2.001, 10.171, 22.619], [4.34, 11.59, 18.372], [4.226, 1.578, 20.452], [6.416, 3.214, 20.493], [6.291, 4.477, 18.373], [4.162, 0.027, 22.678], [4.219, 1.586, 24.905], [6.362, 3.29, 24.807], [6.29, 4.498, 22.617], [4.174, 5.755, 18.426], [4.233, 7.213, 20.431], [6.242, 8.664, 20.314], [6.316, 10.194, 18.39], [4.342, 5.975, 22.578], [4.236, 7.183, 24.885], [6.249, 8.779, 25.024], [6.321, 10.166, 22.638], [8.143, 0.099, 27.047], [8.253, 1.571, 29.063], [1.907, 2.996, 28.945], [2.031, 4.511, 27.03], [8.318, 0.312, 31.207], [8.259, 1.559, 33.506], [1.957, 3.103, 33.662], [2.039, 4.484, 31.264], [8.305, 5.854, 27.046], [8.253, 7.246, 29.057], [2.084, 8.441, 29.115], [2.012, 10.188, 27.006], [8.143, 6.071, 31.203], [8.248, 7.203, 33.507], [2.078, 8.554, 33.449], [2.001, 10.171, 31.248], [4.34, 11.59, 27.001], [4.226, 1.578, 29.082], [6.416, 3.214, 29.122], [6.291, 4.477, 27.003], [4.162, 0.027, 31.307], [4.219, 1.586, 33.535], [6.362, 3.29, 33.436], [6.29, 4.498, 31.246], [4.174, 5.755, 27.055], [4.233, 7.213, 29.06], [6.242, 8.664, 28.944], [6.316, 10.194, 27.019], [4.342, 5.975, 31.207], [4.236, 7.183, 33.514], [6.249, 8.779, 33.653], [6.321, 10.166, 31.267]]}, "superlattice_after_relaxing": {"cell_A": [[8.323, 0.0, 0.0], [0.0, 11.77, 0.0], [0.0, 0.0, 34.527]], "symbols": ["In", "Sb", "In", "As", "Ga", "Sb", "In", "As", "Ga", "Sb", "Ga", "Sb", "Ga", "As", "Ga", "As", "Ga", "Sb", "Ga", "Sb", "Ga", "As", "In", "As", "In", "As", "Ga", "Sb", "Ga", "As", "Ga", "Sb", "In", "Sb", "In", "As", "Ga", "Sb", "In", "As", "Ga", "Sb", "Ga", "Sb", "Ga", "As", "Ga", "As", "Ga", "Sb", "Ga", "Sb", "Ga", "As", "In", "As", "In", "As", "Ga", "Sb", "Ga", "As", "Ga", "Sb", "Mg", "S", "Mg", "S", "Mg", "Se", "Mg", "Te", "Mg", "S", "Mg", "Te", "Mg", "Se", "Mg", "Te", "Mg", "Te", "Mg", "S", "Mg", "Te", "Mg", "S", "Mg", "S", "Mg", "S", "Mg", "Se", "Mg", "Te", "Mg", "S", "Mg", "S", "Mg", "Se", "Mg", "Te", "Mg", "S", "Mg", "Te", "Mg", "Se", "Mg", "Te", "Mg", "Te", "Mg", "S", "Mg", "Te", "Mg", "S", "Mg", "S", "Mg", "S", "Mg", "Se", "Mg", "Te"], "positions_A": [[8.287, 11.885, 1.069], [8.29, 1.628, 3.4], [2.083, 3.368, 3.34], [1.997, 4.581, 1.04], [0.12, 11.732, 5.415], [0.027, 1.522, 7.484], [2.167, 3.219, 7.609], [2.122, 4.799, 5.52], [0.045, 5.954, 1.232], [0.027, 7.498, 3.369], [2.169, 9.019, 3.463], [2.179, 10.262, 1.158], [8.311, 6.038, 5.569], [0.012, 7.456, 7.6], [2.085, 8.868, 7.533], [2.119, 10.342, 5.532], [4.193, 0.088, 1.309], [4.192, 1.6, 3.453], [6.239, 3.204, 3.492], [6.333, 4.372, 1.132], [4.065, 11.848, 5.612], [4.109, 1.487, 7.617], [6.126, 3.11, 7.495], [6.199, 4.72, 5.427], [4.133, 6.013, 1.244], [4.129, 7.541, 3.409], [6.147, 8.913, 3.344], [6.135, 10.205, 1.082], [4.171, 6.151, 5.452], [4.16, 7.51, 7.507], [6.251, 8.801, 7.61], [6.228, 10.357, 5.514], [8.306, 11.902, 9.864], [8.294, 1.614, 12.197], [2.089, 3.345, 12.0], [2.019, 4.692, 9.764], [0.11, 11.763, 14.247], [0.004, 1.39, 16.446], [2.132, 3.088, 16.161], [2.103, 4.792, 14.179], [0.069, 6.116, 9.68], [0.023, 7.489, 11.945], [2.178, 8.99, 12.098], [2.183, 10.273, 9.79], [8.286, 6.043, 14.147], [-0.002, 7.377, 16.192], [2.078, 8.725, 16.01], [2.126, 10.364, 14.143], [4.169, 0.169, 9.675], [4.19, 1.564, 11.927], [6.228, 3.174, 12.144], [6.317, 4.546, 9.883], [4.073, 11.904, 14.149], [4.142, 1.461, 16.188], [6.181, 3.053, 16.109], [6.197, 4.699, 14.078], [4.113, 6.208, 9.815], [4.119, 7.513, 12.118], [6.125, 8.881, 12.03], [6.132, 10.247, 9.794], [4.177, 6.139, 14.16], [4.162, 7.379, 16.266], [6.246, 8.717, 16.205], [6.216, 10.374, 14.179], [8.104, -0.182, 18.697], [8.252, 1.466, 20.525], [1.91, 2.863, 20.199], [2.071, 4.472, 18.354], [8.319, 0.18, 22.613], [8.262, 1.451, 24.844], [1.971, 2.972, 24.921], [2.052, 4.338, 22.532], [8.314, 5.807, 18.283], [8.246, 7.107, 20.375], [2.085, 8.271, 20.42], [2.057, 10.048, 18.316], [8.149, 5.914, 22.512], [8.261, 7.085, 24.793], [2.082, 8.453, 24.727], [2.006, 10.057, 22.512], [4.361, 11.535, 18.119], [4.23, 1.434, 20.282], [6.397, 3.089, 20.443], [6.26, 4.437, 18.355], [4.163, -0.08, 22.542], [4.223, 1.442, 24.805], [6.359, 3.159, 24.737], [6.289, 4.359, 22.566], [4.178, 5.771, 18.366], [4.232, 7.091, 20.442], [6.225, 8.502, 20.231], [6.257, 9.993, 18.28], [4.349, 5.827, 22.543], [4.237, 7.083, 24.8], [6.262, 8.659, 24.887], [6.319, 10.058, 22.517], [8.125, -0.042, 26.951], [8.26, 1.447, 28.923], [1.921, 2.854, 28.798], [2.047, 4.387, 26.907], [8.344, 0.133, 31.007], [8.29, 1.449, 33.228], [1.931, 3.037, 33.508], [2.046, 4.354, 31.096], [8.314, 5.726, 26.958], [8.259, 7.107, 28.98], [2.087, 8.308, 29.018], [2.011, 10.071, 26.924], [8.169, 5.951, 31.16], [8.303, 7.127, 33.497], [2.092, 8.562, 33.491], [1.996, 10.009, 31.175], [4.341, 11.477, 26.926], [4.226, 1.419, 29.059], [6.412, 3.061, 28.998], [6.292, 4.355, 26.906], [4.146, -0.146, 31.302], [4.158, 1.452, 33.543], [6.34, 3.091, 33.174], [6.297, 4.397, 31.082], [4.186, 5.639, 26.942], [4.235, 7.096, 28.928], [6.251, 8.521, 28.782], [6.305, 10.066, 26.88], [4.333, 5.838, 31.049], [4.188, 7.138, 33.283], [6.24, 8.606, 33.392], [6.323, 10.047, 31.063]]}, "run_times": ["r²SCAN+rVV10 relaxation of a strained layer in VASP, 2 runs (32 atoms): 2,192 to 2,693 s each on 16 vCPUs (AMD EPYC, Intel Xeon).", "r²SCAN and HSE06 levels of a strained layer in VASP, 2 runs (32 atoms): 1,592 to 3,353 s each on 16 vCPUs (AMD EPYC, Intel Xeon).", "r²SCAN levels of a strained layer, without and with spin–orbit coupling, in VASP, 2 runs (32 atoms): 852 to 883 s each on 16 vCPUs (AMD EPYC).", "r²SCAN relaxation of the superlattice in VASP, 2 runs (128 atoms): 4,336 to 5,001 s each on 60 vCPUs (AMD EPYC)."]}